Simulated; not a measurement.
{"formula": "Ni5Sb(PO4)6", "space_group": "R3", "property": "altermagnetism and spin splitting", "method": {"name": "r²SCAN+U (U = 2.4 eV on Ni)", "program": "dft", "known_error": "Its classing of a given order agreed with a second analysis for all 137 antiferromagnets in our tests, so it is as sure as the calculated order and structure."}, "notes": ["These values belong to the calculated collinear order, which may well not be the real one, and another order would have others.", "The values leave out spin–orbit coupling.", "The remaining notes are on the crystal's structure and ground state.", "In our tests on oxides of divalent Mn or Ni, the gap in r²SCAN with a U was mostly too narrow, by up to 1.8 eV.", "r²SCAN+U can choose the wrong magnetic order, or give one to a crystal that really has none."], "caution": "The crystal's structure or ground state is in some doubt; see the notes after the results.", "structure": {"cell": {"a": 8.526, "c": 20.448}, "sites": [["Ni", "3a", 0, 0, 0], ["Ni", "3a", 0, 0, 0.1352], ["Ni", "3a", 0, 0, 0.3568], ["Ni", "3a", 0, 0, 0.4964], ["Ni", "3a", 0, 0, 0.6374], ["Sb", "3a", 0, 0, 0.8542], ["P", "9b", 0.0069, 0.7067, 0.2442], ["P", "9b", 0.0373, 0.3659, 0.4115], ["O", "9b", 0.0054, 0.8297, 0.5696], ["O", "9b", 0.0255, 0.8427, 0.921], ["O", "9b", 0.0173, 0.8097, 0.3062], ["O", "9b", 0.1354, 0.4701, 0.4752], ["O", "9b", 0.1388, 0.6716, 0.8511], ["O", "9b", 0.1655, 0.4482, 0.3535], ["O", "9b", 0.1614, 0.4876, 0.091], ["O", "9b", 0.1779, 0.4673, 0.733]], "relaxed_in": "r²SCAN+U (U = 2.4 eV on Ni)", "starting_structure": "a calculated one from the Alexandria database"}, "values": {"is_altermagnet": false, "largest_spin_moment_within_a_sphere_μB": 1.84}, "ground_state": {"method": "r²SCAN+U", "program": "dft", "energy_above_hull_meV_per_atom": 115, "magnetic_order": "antiferromagnetic", "kind_of_order_is_decided_in_this_method": false}, "notes_on_the_results": {"notes": ["In the calculated order, spins are opposed in all of the Ni1–Ni2 pairs at 2.76 Å and in none of the Ni3–Ni4 pairs at 2.85 Å. An element's sites are numbered as they come in the structure. The real crystal's pattern can be another.", "It isn't an altermagnet, since a translation takes one spin's atoms to the other's, which makes the two spins' bands the same at every k-point. None of the orders that were searched is one.", "The remaining notes are on the crystal's structure and ground state.", "The magnetic order is undecided, since the lowest states are too close to rank with confidence.", "The ground state's band edges weren't searched for again with spin–orbit coupling, so its gap with that may be too wide."]}}